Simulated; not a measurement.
{"formula": "Ba2CuTeO6", "space_group": "C2/m", "property": "the optical frequencies, with the atoms that move in each", "method": {"name": "lattice dynamics at Γ, starting from the crystal as relaxed in BLYP", "program": "our DFT code", "run_in": "BLYP", "as_run": ["Our DFT code calculated the vibrations at Γ by perturbation theory in BLYP, for the relaxed crystal, in its magnetic order and averaged over that order's domains."], "in_general": "The harmonic frequencies at the zone centre of the primitive cell are calculated in the ground state's own method and magnetic order, for a metal or an insulator. They leave out the longitudinal shift, anharmonicity and the rest of the zone, so they can't show that a crystal is stable. Against 15 or more crystals' measurements, r²SCAN's and HSE06's highest frequency was typically 2 or 3% off, more if soft. Our DFT code gives the force constants, or VASP the forces on displaced atoms, from which our own scripts take them. The scripts impose the crystal's symmetry and the acoustic sum rule, and find the modes."}, "notes": ["Our DFT code calculated the vibrations at Γ by perturbation theory in BLYP, for the relaxed crystal, in its magnetic order and averaged over that order's domains."], "structure": {"cell": {"a": 11.195, "b": 5.77, "c": 10.295, "beta": 104.48}, "sites": [["Ba", "4i", 0.1367, 0, 0.4009], ["Ba", "4i", 0.2752, 0, 0.8513], ["Cu", "4i", 0.4222, 0, 0.2095], ["Te", "2a", 0, 0, 0], ["Te", "2d", 0, 0.5, 0.5], ["O", "4i", 0.141, 0, 0.1547], ["O", "4i", 0.3575, 0, 0.5826], ["O", "8j", 0.0926, 0.2477, 0.9245], ["O", "8j", 0.081, 0.2693, 0.6364]], "relaxed_in": "BLYP", "starting_structure": "a calculated one from the Open Quantum Materials Database"}, "values": {"lowest_optical_vibration_at_Γ_in_cm⁻¹": 40, "highest_vibration_at_Γ_without_the_longitudinal_shift_in_cm⁻¹": 604}, "notes_on_the_results": {"notes": ["Optical vibrations at Γ in cm⁻¹, each with the element that has the largest share of its kinetic energy: 40 (57% Ba), 59 (54% Ba), 75 (77% Ba), 76 (94% Ba), 80 (82% Ba), 83 (70% Ba), 97 (53% Ba), 101 (71% Ba), 102 (96% Ba), 109 (95% Ba), 110 (82% Ba), 115 (44% Ba), 121 (59% O), 126 (42% Ba), 131 (75% Cu), 136 (79% O), 136 (42% Ba), 144 (53% Cu), 152 (90% O), 161 (67% O), 174 (99% O), 180 (50% Cu), 181 (71% Te), 211 (72% O), 223 (96% O), 235 (51% O), 239 (93% O), 242 (54% Cu), 251 (53% Cu), 275 (91% O), 287 (87% O), 289 (55% O), 306 (82% O), 318 (90% O), 329 (75% O), 346 (99% O), 348 (99% O), 351 (67% O), 354 (78% O), 357 (100% O), 366 (72% O), 370 (99% O), 399 (98% O), 403 (82% O), 430 (95% O), 472 (97% O), 479 (94% O), 496 (100% O), 509 (99% O), 511 (89% O), 520 (85% O), 531 (99% O), 536 (95% O), 584 (90% O), 594 (100% O), 599 (86% O), 604 (99% O). In a polar crystal these are the transverse frequencies.", "Each element's frequency in cm⁻¹, if one of its atoms moved in every primitive cell, all in step, with the other atoms held, as a root mean square over sites and directions: Ba 99, Cu 203, Te 266 and O 384. The root mean square of all the frequencies at Γ, with the three acoustic ones as zero, is 319 cm⁻¹."]}, "run_times": {"this_calculation": ["Our DFT code, BLYP DFPT Γ-point phonons with their ground state (40 atoms, 72 k-points, spin-polarised): 15 h on 16 vCPUs (AMD EPYC)."]}}